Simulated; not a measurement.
{"formula": "Th2TaNbN6", "space_group": "P2_1/c", "property": "Bader charges", "method": {"name": "r²SCAN, with Bader's analysis of the density", "program": "our DFT code", "known_error": "In our tests on over 100 crystals, our DFT code's and VASP's mean charges of an element differed by 0.01 e in the median, and by about 0.3 e at most, in perchlorates, where our DFT code's match a calculation with all the electrons."}, "notes": ["A Bader charge is not an oxidation state: in a salt it's usually smaller, and in an alloy it also counts how the atoms share the space.", "Our own script averages the atoms' charges, and gives any maximum of the density on a bond between two like atoms of a non-metal or metalloid to those atoms.", "The values leave out spin–orbit coupling."], "values": {"mean_charges_e": {"Th": 2.5, "Ta": 2.63, "Nb": 2.49, "N": -1.69}, "mean_basin_volumes_Å3": {"Th": 17.8, "Ta": 9.5, "Nb": 9.5, "N": 12.8}}, "structure": {"cell": {"a": 5.677, "b": 5.748, "c": 9.843, "beta": 125.2}, "sites": [["Th", "4e", 0.2556, 0.042, 0.7501], ["Ta", "2a", 0, 0, 0], ["Nb", "2d", 0.5, 0, 0.5], ["N", "4e", 0.1585, 0.0257, 0.2496], ["N", "4e", 0.2502, 0.7015, 0.0475], ["N", "4e", 0.3439, 0.2005, 0.0476]], "relaxed_in": "r²SCAN", "starting_structure": "a calculated one from the Alexandria database"}, "ground_state": {"method": "r²SCAN", "program": "our DFT code", "energy_above_hull_meV_per_atom": 6, "magnetic_order": "none"}, "notes_on_the_results": {"notes": ["The remaining notes are on the crystal's structure and ground state.", "At its size, the gap in r²SCAN is typically 20 to 40% too narrow, by our tests, and can be under half the real one."]}, "run_times": {"this_property": ["Our DFT code, r²SCAN single point with Bader charges (20 atoms, 150 k-points): 7 s on 16 vCPUs (AMD EPYC)."]}}